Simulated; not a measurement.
{"formula": "C2H10ClN2O2P", "space_group": "P2_1", "property": "band gap", "method": {"name": "HSE06, without phonons or spin–orbit coupling, but for the values that name the coupling", "program": "dft", "known_error": "In our tests on crystals of molecules or rare-gas atoms, HSE06's gap was 2 to 4.6 eV narrower than our G₀W₀'s and 3.8 narrower than one measured band gap, though 0.3 above one edge of absorption."}, "values": {"band_gap_eV": 6.91, "gap_type": "direct", "valence_top_at": "Γ", "conduction_bottom_at": "Γ", "least_direct_gap_eV": 6.91, "band_gap_with_spin_orbit_eV": 6.9}, "structure": {"cell": {"a": 4.925, "b": 7.549, "c": 8.3, "beta": 94.92}, "sites": [["C", "2a", 0.1198, 0, 0.2765], ["C", "2a", 0.1798, 0.3788, 0.2945], ["H", "2a", -0.0322, 0.8968, 0.2889], ["H", "2a", 0.051, 0.5555, 0.1167], ["H", "2a", 0.1105, 0.0415, 0.1505], ["H", "2a", 0.154, 0.0452, 0.7299], ["H", "2a", 0.1685, 0.8838, 0.8735], ["H", "2a", 0.2747, 0.4757, 0.3792], ["H", "2a", 0.3344, 0.3345, 0.2167], ["H", "2a", 0.3869, 0.8454, 0.4245], ["H", "2a", 0.4489, 0.8437, 0.2296], ["H", "2a", 0.4631, 0.5237, 0.6533], ["P", "2a", 0.0513, 0.19, 0.4042], ["O", "2a", 0.2206, 0.1704, 0.5629], ["O", "2a", 0.2536, 0.7087, 0.5938], ["N", "2a", 0.0411, 0.9708, 0.8062], ["N", "2a", 0.3929, 0.9239, 0.3226], ["Cl", "2a", 0.4002, 0.6797, 0.0141]], "relaxed_in": "r²SCAN+rVV10", "starting_structure": "a measured one from the Crystallography Open Database"}, "ground_state": {"method": "r²SCAN+rVV10", "program": "dft", "energy_above_hull_meV_per_atom": 89, "band_gap_eV": 5.95, "magnetic_order": "none"}, "notes_on_the_results": {"notes": ["The gap with spin–orbit coupling is HSE06's, less the 0.01 eV that the coupling takes from the gap in r²SCAN on this structure."]}, "run_times": {"this_property": ["HSE06 single point with band energies (36 atoms, 16 k-points, bands at 5 k-points): 20 s on 16 vCPUs (AMD EPYC).", "r²SCAN single point (36 atoms, 36 k-points): 11 s on 4 vCPUs (AMD EPYC).", "r²SCAN single point (36 atoms, 128 k-points): 12 s on 16 vCPUs (AMD EPYC).", "r²SCAN single point with band energies, 3 runs (36 atoms, 36 k-points): from 8 s (bands at 16 k-points) to 18 s (bands at 91 k-points) on 16 vCPUs (AMD EPYC), summing to 34 s.", "r²SCAN+SOC single point with band energies (36 atoms, 36 k-points, with a search for the band edges over many further k-points): 61 s on 16 vCPUs (AMD EPYC).", "Together these used 35 vCPU-minutes.", "Of these, the runs added for a study of the band edges with spin–orbit coupling (methods run: r²SCAN, r²SCAN+SOC) used 29 vCPU-minutes.", "A calculation may also rest on runs that weren't added for it."]}}